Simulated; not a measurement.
{"formula": "ZrRhIn", "space_group": "Pnma", "property": "plasma frequency and Fermi velocity", "method": {"name": "r²SCAN", "program": "The DFT code and BoltzTraP2 26.3.1", "known_error": "In our tests on 28 metals, its plasma frequencies missed the measured ones by 13% in the median and were mostly too high, most of all in the magnets Fe and FeSn, at 1.7 and 2.6 times the measured."}, "notes": ["BoltzTraP2 interpolated the bands from 1036 irreducible k-points. The sums over the Fermi surface are at 300 K, without spin–orbit coupling. The plasma frequency is Drude's, unscreened. All electrons are taken to have one mean free path λ, which isn't calculated. Correlations that make electrons heavier are left out."], "structure": {"cell": {"a": 6.61, "b": 4.462, "c": 7.875}, "sites": [["Zr", "4c", 0.0178, 0.25, 0.1737], ["Rh", "4c", 0.2242, 0.25, 0.8986], ["In", "4c", 0.1427, 0.25, 0.5672]], "relaxed_in": "r²SCAN", "starting_structure": "a calculated one from the Alexandria database"}, "values": {"plasma_frequency_eV": 3.0, "rms_fermi_velocity_1e5_m_per_s": 3.7, "resistivity_times_mean_free_path_1e-16_ohm_m2": 21.5, "lowest_plasma_frequency_eV": 2.56, "highest_plasma_frequency_eV": 3.21, "resistivity_times_mean_free_path_along_best_axis_1e-16_ohm_m2": 18.9, "resistivity_times_mean_free_path_along_worst_axis_1e-16_ohm_m2": 28.7}, "ground_state": {"method": "r²SCAN", "program": "dft", "energy_above_hull_meV_per_atom": 50, "magnetic_order": "none"}, "notes_on_the_results": {"notes": ["The plasma frequency is 3.21 eV along a, 3.19 along b and 2.56 along c, with a root mean square of 3.00. On their own k-mesh, these sums have 0.49 states per eV and atom at the Fermi level.", "The resistivity times λ is 18.9 × 10⁻¹⁶ Ω m² along b, 19.2 along a and 28.7 along c, with a harmonic mean of 21.5.", "The remaining notes are on the crystal's structure and ground state.", "Another structure of this formula, one built by analogy with a form of ZrRhGa, in space group P-62m, lies 22 meV per atom below the crystal."]}, "run_times": {"this_property": ["r²SCAN single point with band energies, 7 runs (12 atoms, 200 k-points): from 15 s (bands at 69 k-points) to 63 s (bands at 1,036 k-points) on 16 vCPUs (Intel Xeon), summing to 3.6 min.", "BoltzTraP2, band interpolation and Boltzmann transport, 4 runs (12 atoms, 8 bands): from 4 s (156 irreducible k-points) to 7 s (1,036 irreducible k-points) on 4 vCPUs (AMD EPYC), summing to 21 s.", "Together these used 59 vCPU-minutes."]}}